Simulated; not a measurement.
{"formula": "MgHf2O5", "space_group": "Cmcm", "property": "point defect", "of": {"defect": "Pm on Mg's site"}, "method": {"name": "HSE06 supercell at one k-point, with the atoms held where r²SCAN left them after a search in PBEsol, and corrected for its size, with the 4f electrons of Pm held in the core, as many as Pm³⁺ has", "program": "VASP 6.6.1, with our DFT code for the band gap and the permittivities, and pydefect 0.10.1 for the correction", "known_error": "This sort of defect wasn't checked systematically, but donors' levels deeper than 0.1 eV were 0.3 eV from measured ones on average, and anion vacancies' 0.5 eV; any level at which the 4f shell of Pm gains or loses an electron is missing, and so is any charge that needs one."}, "notes": ["Charges from +1 to −3 were calculated, in a supercell of 80 atoms whose images lie 10.3 Å apart. There, at one mean-value k-point, away from Γ, VASP relaxed 20 defect structures with PBEsol, and then, with r²SCAN, the best at each charge that the defect held. A relaxation stops, often at its first step in the second functional, once it is predicted to gain under 4 meV more in the first or 8 meV in the second, and that gain is counted. One that runs out of steps may have up to 50 meV left. The size correction (after Kumagai and Oba) uses a static permittivity of 11.0 to 13.0 by axis.", "VASP then ran HSE06 on six of the defect's structures and on the perfect cell, with the atoms held. Those are the states that were stable in r²SCAN or might become so, and the hybrid hasn't tested any other charge. The valence-band top is the perfect cell's highest level, moved by r²SCAN's step from its k-point to the true top, and the gap of 6.5 eV is HSE06's by our DFT code. These values leave out spin–orbit coupling, which hardly changes the ground state's gap.", "The remaining notes are on the crystal's structure and ground state.", "The gap in r²SCAN is typically 20 to 30% too narrow, by our tests."], "caution": "Some of these results are doubtful; see the notes after them.", "structure": {"cell": {"a": 3.953, "b": 10.297, "c": 10.407}, "sites": [["Mg", "4c", 0, 0.1854, 0.25], ["Hf", "8f", 0, 0.1369, 0.5684], ["O", "4c", 0, 0.7717, 0.25], ["O", "8f", 0, 0.0491, 0.1136], ["O", "8f", 0, 0.3063, 0.0672]], "relaxed_in": "r²SCAN", "starting_structure": "a guess, made by putting other elements into another crystal's structure, and relaxing or resizing it with learned potentials"}, "values": {"host_band_gap_eV": 6.45, "stable_charges": [1, -1, -2, -3], "transition_levels": [{"charges": "+1/-1", "above_valence_band_eV": 5.71, "below_conduction_band_eV": 0.74}, {"charges": "-1/-2", "above_valence_band_eV": 5.95, "below_conduction_band_eV": 0.5}, {"charges": "-2/-3", "above_valence_band_eV": 6.3, "below_conduction_band_eV": 0.15}]}, "ground_state": {"method": "r²SCAN", "program": "our DFT code", "energy_above_hull_meV_per_atom": 42, "magnetic_order": "none"}, "notes_on_the_results": {"notes": ["As the Fermi level rises through the gap, the defect's charge goes from +1 to −1, then −2, then −3. (+1/−1) lies 5.71 eV above the valence-band top and 0.74 eV below the conduction-band bottom. It takes more than one electron at once (negative U), and there the charge 0 lies 0.12 eV higher. (−1/−2) lies 5.95 eV above the valence-band top and 0.50 eV below the conduction-band bottom. (−2/−3) lies 6.30 eV above the valence-band top and 0.15 eV below the conduction-band bottom.", "Counting from the valence-band top, the study from r²SCAN's energies, in the same gap, has (+1/0) at 5.32 eV; (0/−1) unsettled at 5.82 eV; (−1/−2) at 5.83 eV; (−2/−3) at 6.22 eV. That study's energy at a charge of 0 isn't plain r²SCAN's, whose self-interaction tends to spread a carrier. The trapped electron's energy is taken from its orbital, as calculated in the same structure without that carrier. Not all of that study's levels are settled.", "At a charge of +1, it has 6 O at 2.18 to 2.38 Å, where Mg had 6 O at 2.00 to 2.27 Å. At a charge of −1, it has 6 O at 2.19 to 2.50 Å, where Mg had 6 O at 2.00 to 2.27 Å, and lies 0.3 Å off the site, and 2 O atoms have moved 0.7 to 0.8 Å off their sites. At a charge of −2, with one unpaired electron and 77% of the atoms' spin on two Hf and one Pm, it has 6 O at 2.21 to 2.57 Å, where Mg had 6 O at 2.00 to 2.27 Å, and lies 0.4 Å off the site, and one O atom has moved 1.0 Å off its site. At a charge of −3, it has 6 O at 2.22 to 2.62 Å, where Mg had 6 O at 2.00 to 2.27 Å, and lies 0.4 Å off the site, and one O atom has moved 1.1 Å off its site.", "With self-interaction taken out, the study in r²SCAN traps an electron 1.14 eV from the conduction-band bottom, at a charge of 0. Methods can differ by half an eV or more on such a carrier, even on one structure.", "The 4f electrons of Pm are held in the core, so any band edge, level or trapping that they would bring is left out. That near the conduction-band bottom, and at so high a charge, (−2/−3) may not lie in the gap at all, given the error of the correction for the cell's size.", "This Pm has its usual valence at a charge of +1, so at −1, −2 and −3 the last electrons may be trapped on the host's atoms beside it. Only the nearest neighbours are listed, so longer bonds may be left out.", "In the study in r²SCAN, the last electron at a charge of −3 is bound hardly more deeply, if at all, than one that traps itself in the perfect crystal, which gains 0.32 eV with its self-interaction avoided. So it may belong or pass to the host, and that charge may not be stable. HSE06 often makes so wide a gap too narrow, by a few tenths of an eV or, in the widest, by over 2 eV, so levels may lie further from one edge or both than is given, and one just inside the true gap may be missed."]}, "run_times": {"this_property": ["Our DFT code, r²SCAN single point (16 atoms, 48 k-points): 11 s on 4 vCPUs (AMD EPYC).", "Our DFT code, HSE06 single point with band energies (16 atoms, 24 k-points, bands at 2 k-points): 48 s on 16 vCPUs (AMD EPYC).", "Our DFT code, r²SCAN single point with band energies (16 atoms, 96 k-points, bands at 4 k-points): 11 s on 4 vCPUs (AMD EPYC).", "Our DFT code, r²SCAN DFPT Γ-point phonons, permittivity and Born charges with their ground state (16 atoms, 48 k-points, further k-points of its own for the field's response): 34 s on 16 vCPUs (AMD EPYC).", "pydefect, finite-size charge corrections, 31 runs: 2 to 6 s each on 4 vCPUs (AMD EPYC), summing to 94 s.", "Its runs, timed or not, include those on the perfect crystal, and the semilocal search for the defect's structures."]}}